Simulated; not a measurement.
{"formula": "Rh4In3Sn", "space_group": "I4/mmm", "property": "plasma frequency and Fermi velocity", "method": {"name": "r²SCAN", "program": "The DFT code and BoltzTraP2 26.3.1", "known_error": "In our tests on 28 metals, its plasma frequencies missed the measured ones by 13% in the median and were mostly too high, most of all in the magnets Fe and FeSn, at 1.7 and 2.6 times the measured."}, "notes": ["BoltzTraP2 interpolated the bands from 387 irreducible k-points. The sums over the Fermi surface are at 300 K, without spin–orbit coupling. The plasma frequency is Drude's, unscreened. All electrons are taken to have one mean free path λ, which isn't calculated. Correlations that make electrons heavier are left out."], "values": {"plasma_frequency_eV": 5.61, "rms_fermi_velocity_1e5_m_per_s": 7.83, "resistivity_times_mean_free_path_1e-16_ohm_m2": 13.3, "lowest_plasma_frequency_eV": 4.78, "highest_plasma_frequency_eV": 6.99, "resistivity_times_mean_free_path_along_best_axis_1e-16_ohm_m2": 8.67, "resistivity_times_mean_free_path_along_worst_axis_1e-16_ohm_m2": 18.1}, "structure": {"cell": {"a": 4.384, "c": 13.756}, "sites": [["Rh", "8g", 0, 0.5, 0.122], ["In", "2a", 0, 0, 0], ["In", "4e", 0, 0, 0.2487], ["Sn", "2b", 0, 0, 0.5]], "relaxed_in": "r²SCAN", "starting_structure": "a calculated one from the Alexandria database"}, "ground_state": {"method": "r²SCAN", "program": "dft", "energy_above_hull_meV_per_atom": 30, "magnetic_order": "none"}, "notes_on_the_results": {"notes": ["The plasma frequency is 4.78 eV in the ab plane and 6.99 along c, with a root mean square of 5.61. On their own k-mesh, these sums have 0.33 states per eV and atom at the Fermi level.", "The resistivity times λ is 18.1 × 10⁻¹⁶ Ω m² in the ab plane and 8.67 along c, with a harmonic mean of 13.3."]}, "run_times": {"this_property": ["r²SCAN single point with band energies, 2 runs (8 atoms, 400 k-points): 15 s (bands at 65 k-points) and 22 s (bands at 161 k-points) on 4 vCPUs (AMD EPYC).", "r²SCAN single point with band energies, 3 runs (8 atoms, 400 k-points): from 13 s to 13 s (both of those: bands at 320 k-points) on 16 vCPUs, summing to 39 s.", "BoltzTraP2, band interpolation and Boltzmann transport, 3 runs (8 atoms, 7 bands): from 13 s (65 irreducible k-points) to 18 s (161 irreducible k-points) on 4 vCPUs (Intel Xeon), summing to 44 s.", "Together these used 16 vCPU-minutes."]}}